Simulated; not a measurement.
{"formula": "ZnTe", "space_group": "F-43m", "property": "the elastic constants, and the bulk, shear and Young's moduli", "method": {"name": "small strains, starting from the crystal as relaxed in BLYP", "program": "our DFT code", "run_in": "BLYP", "as_run": ["Our DFT code strained the relaxed crystal, in BLYP."], "in_general": "The cell is strained slightly along each independent direction, its atoms are relaxed, and the elastic constants are read from the stresses, in the ground state's own method and magnetic order. The moduli are Hill's means for a dense polycrystal at 0 K. They say how a perfect crystal gives at first, and nothing of when it yields or breaks. Our DFT code, VASP or ABINIT gives the forces and stresses, and our own scripts fit the constants to them. Outside our DFT code they also relax the atoms, and they correct VASP's stress for its cutoff."}, "notes": ["Our DFT code strained the relaxed crystal, in BLYP."], "values": {"bulk_modulus_in_GPa": 36, "shear_modulus_in_GPa": 21, "Young's_modulus_in_GPa": 53}, "structure": {"cell": {"a": 6.315}, "sites": [["Zn", "4a", 0, 0, 0], ["Te", "4c", 0.25, 0.25, 0.25]], "relaxed_in": "BLYP", "starting_structure": "a measured one from the Crystallography Open Database"}, "notes_on_the_results": {"notes": ["Elastic constants in GPa (atoms relaxed under strains of about 1%): C₁₁ = 54.9, C₁₂ = 26.2, C₄₄ = 27.2.", "A polycrystal, by Hill's mean: bulk modulus 35.8 GPa, shear modulus 21.1 GPa, Young's modulus 52.8 GPa, Poisson's ratio 0.25."]}, "run_times": {"this_calculation": ["Our DFT code, BLYP relaxation in a fixed cell for the elastic constants, 2 runs (2 atoms, 9×9×9 k-mesh, 3 steps): 10 s each on 4 vCPUs (Intel Xeon)."]}}